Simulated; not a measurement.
{"formula": "C22H10Cl6", "space_group": "P-1", "property": "relaxed structure and formation energy", "method": {"name": "r²SCAN+rVV10", "program": "dft", "known_error": "On molecular and organic crystals with hydrogen in our tests, none with a Hubbard U, it put 14 formation energies 0.1 eV per atom below their measured enthalpies, and made volumes 5% too small, on average. Its competing phases and elements may have used any of our builds. Put on one zero, their energies agreed within 0.13 meV per atom in nine of ten, but about one magnetic run in fifty ended in another state."}, "notes": ["The hull is built from a list of measured and predicted phases of these elements, in the same method. Most of those were relaxed by a learned potential and then loosely by DFT, which in a few left the potential's cell as it was.", "The formation energy leaves out zero-point energy, which matters with so much hydrogen.", "The cohesive energy is relative to free atoms, and not to free molecules.", "An organic compound can lie far above the hull and still keep, since its bonds change only over high barriers.", "The groups are judged by their atoms' distances, and leave out bonds to metals.", "A label such as C1 counts that element's sites, in the structure's order.", "The formation energy is relative to graphite, H₂ molecules and Cl₂ molecules.", "Our list of phases has no other structure of this formula, so none was compared.", "In a crystal of molecules, the gap in r²SCAN+rVV10 was typically 35 to 45% narrower than by G₀W₀ in our tests."], "structure": {"cell": {"a": 7.179, "b": 8.436, "c": 15.565, "alpha": 85.88, "beta": 77.38, "gamma": 90.2}, "sites": [["C", "2i", -0.0137, 0.2452, 0.0993], ["C", "2i", 0.018, 0.0311, 0.4091], ["C", "2i", 0.03, 0.1223, 0.5519], ["C", "2i", 0.0404, 0.4411, 0.9717], ["C", "2i", 0.0453, 0.1539, 0.4612], ["C", "2i", 0.0553, 0.2824, 0.0068], ["C", "2i", 0.0924, 0.6421, 0.8464], ["C", "2i", 0.1077, 0.4815, 0.8796], ["C", "2i", 0.1366, 0.1682, 0.9496], ["C", "2i", 0.185, 0.3627, 0.8249], ["C", "2i", 0.1976, 0.2079, 0.8597], ["C", "2i", 0.3898, 0.6646, 0.4618], ["C", "2i", 0.4011, 0.6981, 0.3721], ["C", "2i", 0.4198, 0.7535, 0.6065], ["C", "2i", 0.4219, 0.6182, 0.0551], ["C", "2i", 0.4298, 0.783, 0.5141], ["C", "2i", 0.4314, 0.4619, 0.0903], ["C", "2i", 0.4577, 0.8707, 0.6562], ["C", "2i", 0.4507, 0.8496, 0.3327], ["C", "2i", 0.4809, 0.9388, 0.4741], ["C", "2i", 0.4923, 0.6565, 0.9649], ["C", "2i", 0.4919, 0.9719, 0.3822], ["H", "2i", -0.0022, 0.1234, 0.1251], ["H", "2i", 0.1427, 0.6721, 0.7762], ["H", "2i", 0.1521, 0.048, 0.9765], ["H", "2i", 0.2363, 0.3927, 0.7547], ["H", "2i", 0.2559, 0.117, 0.8161], ["H", "2i", 0.347, 0.5466, 0.4923], ["H", "2i", 0.3683, 0.6061, 0.3323], ["H", "2i", 0.3825, 0.6338, 0.6362], ["H", "2i", 0.4506, 0.8466, 0.7263], ["H", "2i", 0.4546, 0.875, 0.2631], ["Cl", "2i", 0.0487, 0.0678, 0.2974], ["Cl", "2i", 0.0731, 0.2697, 0.6154], ["Cl", "2i", 0.09, 0.3441, 0.4149], ["Cl", "2i", 0.32, 0.7609, 0.1222], ["Cl", "2i", 0.3507, 0.4146, 0.2008], ["Cl", "2i", 0.4908, 0.8493, 0.9227]], "relaxed_in": "r²SCAN+rVV10", "before_relaxation": {"source": "a measured one from the Crystallography Open Database", "space_group": "P-1", "cell": {"a": 7.367, "b": 8.555, "c": 15.803, "alpha": 85.98, "beta": 77.23, "gamma": 89.86}, "sites": [["C", "2i", 0.0031, 0.2509, 0.0972], ["C", "2i", 0.0151, 0.0184, 0.4139], ["C", "2i", 0.0314, 0.1299, 0.5482], ["C", "2i", 0.0395, 0.4413, 0.9713], ["C", "2i", 0.0415, 0.1426, 0.4602], ["C", "2i", 0.0604, 0.2871, 0.0054], ["C", "2i", 0.0714, 0.6387, 0.8497], ["C", "2i", 0.0945, 0.4808, 0.8814], ["C", "2i", 0.1363, 0.175, 0.9483], ["C", "2i", 0.1692, 0.363, 0.8275], ["C", "2i", 0.1886, 0.2138, 0.8614], ["C", "2i", 0.3904, 0.6709, 0.4579], ["C", "2i", 0.4047, 0.7067, 0.3715], ["C", "2i", 0.4157, 0.7571, 0.6028], ["C", "2i", 0.4257, 0.6156, 0.0542], ["C", "2i", 0.4282, 0.7866, 0.5114], ["C", "2i", 0.4404, 0.4634, 0.0887], ["C", "2i", 0.4515, 0.8695, 0.6514], ["C", "2i", 0.4557, 0.8539, 0.334], ["C", "2i", 0.4808, 0.939, 0.4739], ["C", "2i", 0.4867, 0.6525, 0.9661], ["C", "2i", 0.4956, 0.9751, 0.3832], ["H", "2i", 0.0176, 0.1498, 0.1204], ["H", "2i", 0.1092, 0.6657, 0.7903], ["H", "2i", 0.1514, 0.073, 0.9699], ["H", "2i", 0.2064, 0.3864, 0.7678], ["H", "2i", 0.2384, 0.1374, 0.8242], ["H", "2i", 0.3556, 0.5701, 0.4819], ["H", "2i", 0.3793, 0.6294, 0.337], ["H", "2i", 0.3819, 0.6574, 0.6288], ["H", "2i", 0.4414, 0.8452, 0.7106], ["H", "2i", 0.4641, 0.8743, 0.2746], ["Cl", "2i", 0.0393, 0.0474, 0.3009], ["Cl", "2i", 0.0753, 0.2793, 0.6042], ["Cl", "2i", 0.0939, 0.3312, 0.4068], ["Cl", "2i", 0.3303, 0.7578, 0.1208], ["Cl", "2i", 0.369, 0.4174, 0.1977], ["Cl", "2i", 0.4769, 0.8422, 0.924]]}}, "values": {"formation_energy_eV_per_atom": -0.036, "energy_above_hull_meV_per_atom": 197, "cohesive_energy_eV_per_atom": 5.32, "band_gap_eV": 2.6, "gap_is_direct": false, "least_direct_gap_eV": 2.63, "density_g_per_cm3": 1.76, "volume_Å3_per_atom": 12.07, "magnetic_order": "none", "covalent_groups_of_non_metals_per_formula_unit": {"C16H10": 1, "C6Cl6": 1}, "dimensions_of_bonding": 0, "is_polar": false, "nearest_neighbours_Å": {"C–H": 1.08, "C–C": 1.36, "C–Cl": 1.71}, "neighbours": {"C1, C7, C9, C10, C11, C12, C13, C14, C18 and C19": "1 H at 1.08 to 1.09 Å and 2 C at 1.36 to 1.43 Å (C–C–C 121°)", "C2, C3, C5, C15, C17 and C21": "2 C at 1.40 Å (120° apart) and 1 Cl at 1.71 Å", "C4, C6, C8, C16, C20 and C22": "3 C at 1.40 to 1.43 Å", "H1, H2, H3, H4, H5, H6, H7, H8, H9 and H10": "1 C at 1.08 to 1.09 Å", "Cl1, Cl2, Cl3, Cl4, Cl5 and Cl6": "1 C at 1.71 Å"}, "lowest_mixture_of_other_formulas": [{"formula": "C", "share_of_atoms": 0.553}, {"formula": "HCl", "space_group": "Cmc2_1", "share_of_atoms": 0.316, "formation_energy_eV_per_atom": -0.632, "structure_is_from": "the Materials Project"}, {"formula": "CH4", "space_group": "I-43m", "share_of_atoms": 0.132, "formation_energy_eV_per_atom": -0.258, "structure_is_from": "the Materials Project"}], "energy_above_that_mixture_meV_per_atom": 197}, "measured": ["Measured at 240 K: a = 7.367 Å, b = 8.555 Å, c = 15.803 Å, α = 85.98°, β = 77.23° and γ = 89.86° (Landeros-Rivera et al., RSC Adv., 2016; COD 7226228). The relaxed volume is 5.3% smaller. In the measured cell, the relaxed fractional coordinates put every atom but H within 0.19 Å of its measured place, and every H within 0.30 Å. A measured place of H is often rough, above all where it was found with X-rays, which hardly see H and put it too near the atom that it is bonded to. One C atom's nearest Cl in the measured crystal lies at 1.68 Å, and in the relaxed one those two lie 1.71 Å apart. One C atom's 2 nearest C in the measured crystal lie at a mean of 1.37 Å, and in the relaxed one the same atoms lie at a mean of 1.40 Å. Either the calculation or the measurement may be at fault, since published coordinates are often much less sure than the cell."], "notes_on_the_results": {"notes": ["DFT reaches this structure both by itself and after a learned potential has taken the relaxation's first steps. No distortion of lower symmetry was looked for, except any that an order of spins or orbitals brings, so the crystal may be unstable against one.", "Its volume ends 5% smaller than in the measured structure from which it began. The calculation leaves out thermal and zero-point expansion.", "The strongest bonds, judged by their lengths, form separate C₁₆H₁₀ and C₆Cl₆ groups, and the shortest contact between those is H–H at 2.17 Å. That joins two of one kind of part, and not parts of different kinds. Between atoms other than H it is C–C at 3.38 Å.", "No moments survive from a start with parallel spins.", "The band gap is indirect, from the zone-boundary point k = (0.5, 0.5, 0.5) to the zone-boundary point k = (0.5, 0, 0.5). The least direct gap lies at the zone-boundary point k = (0.5, 0, 0.5). Here k is in the reciprocal axes of the conventional cell."]}, "run_times": {"relaxation_and_ground_state": ["The learned potential PET-MAD, first guess at the structure, which DFT may not use (76 atoms): 44 s on 4 vCPUs (Intel Xeon).", "r²SCAN+rVV10 single point, 2 runs (76 atoms, 12 k-points, spin-polarised): 22 to 38 s each on 16 vCPUs.", "r²SCAN+rVV10 relaxation, 4 runs (76 atoms): from 17 s (12 k-points, 2 steps) to 42 s (50 k-points, 2 steps) on 16 vCPUs, summing to 2.0 min.", "r²SCAN+rVV10 single point with band energies, 2 runs (76 atoms, 12 k-points): 19 s (bands at 53 k-points) and 47 s (bands at 60 k-points) on 16 vCPUs.", "Together these used 69 vCPU-minutes."]}}